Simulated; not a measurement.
{"formula": "V3Cr3Si2", "space_group": "Pmm2", "property": "altermagnetism and spin splitting", "method": {"name": "r²SCAN", "program": "dft", "known_error": "Its classing of a given order agreed with a second analysis for all 137 antiferromagnets in our tests, so it is as sure as the calculated order and structure."}, "notes": ["In the calculated order, spins are opposed in all of the Cr2–Cr2 pairs at 2.30 Å. An element's sites are numbered as they come in the structure. The real crystal's pattern can be another.", "The remaining notes are on the crystal's structure and ground state.", "r²SCAN puts the magnetic metals Cr, Fe and Co too low in energy beside many of their compounds, so one that has been made can seem unstable, most of all where that element is among its competing phases."], "caution": "The crystal's structure or ground state is in some doubt; see the notes after the results.", "structure": {"cell": {"a": 4.565, "b": 4.591, "c": 4.58}, "sites": [["V", "1a", 0, 0, 0], ["V", "2f", 0.2502, 0.5, 0.2528], ["Cr", "1a", 0, 0, 0.5019], ["Cr", "2h", 0.5, 0.2493, 0.7526], ["Si", "1b", 0, 0.5, 0.7519], ["Si", "1c", 0.5, 0, 0.2539]], "relaxed_in": "r²SCAN", "starting_structure": "a calculated one from the Open Quantum Materials Database"}, "values": {"is_altermagnet": false, "largest_spin_moment_within_a_sphere_μB": 0.97, "best_other_order_less_best_altermagnet_meV_per_magnetic_atom": -6.4}, "ground_state": {"method": "r²SCAN", "program": "dft", "energy_above_hull_meV_per_atom": 10, "magnetic_order": "antiferromagnetic"}, "notes_on_the_results": {"notes": ["It isn't an altermagnet, since a translation takes one spin's atoms to the other's, which makes the two spins' bands the same at every k-point. Of the orders that were searched, the best altermagnet lies 6.4 meV per magnetic atom higher. That compares the best order of each sort on the structure and k-points of the search's rougher runs, and so leaves out what each gains by relaxing.", "The remaining notes are on the crystal's structure and ground state.", "Another structure of this formula, one from the Materials Project in space group R32, lies 5 meV per atom below the crystal.", "DFT often gives a metal weak moments that the real one lacks, so this one's may not be real."]}}